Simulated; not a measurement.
{"formula": "RaInSb", "space_group": "Pnma", "property": "Mössbauer parameters", "of": {"nucleus": "121Sb"}, "method": {"name": "r²SCAN+rVV10", "program": "dft", "known_error": "In our tests its isomer shifts missed 16 measured ones by 0.5 mm/s on average, and its quadrupole couplings missed 83 measured ones of various elements, three of them Sb's, by 10% in the median."}, "notes": ["The parameters are for atoms at rest. Velocities are for the γ ray of 37.13 keV. The coupling is eQVzz, for the ground level's tabulated quadrupole moment Q of −543 mb (Stone, IAEA, INDC(NDS)-0833, 2021).", "The isomer shift is against InSb, from the density at the nucleus by a straight line that is fitted to the measured shifts of 16 sites. In our tests that line put InSb itself at +0.47 mm/s, and not at zero. How well it ranks similar crystals hasn't been tested.", "Spin–orbit coupling is left out, which can move the gradients at and beside In and Sb. In our tests it moved some heavy elements' by next to nothing, and Bi's in Bi₂Se₃ by over half.", "The remaining notes are on the crystal's structure and ground state.", "Nearly all the compounds of Ra from which the hull is built are copies of like elements' compounds, so a missing competing phase is likelier than usual."], "values": {"sites": {"Sb": {"isomer_shift_mm_per_s": 0.5, "quadrupole_coupling_mm_per_s": -12.41, "Vzz_1e21_V_per_m2": 28.3, "asymmetry": 0.32, "Vzz_axis": "at 15° to its shortest bond (to In)"}}}, "structure": {"cell": {"a": 8.495, "b": 5.353, "c": 10.147}, "sites": [["Ra", "4c", 0.1305, 0.25, 0.1645], ["In", "4c", 0.4925, 0.25, 0.9317], ["Sb", "4c", 0.1601, 0.25, 0.8207]], "relaxed_in": "r²SCAN+rVV10", "starting_structure": "a guess, made by putting other elements into another crystal's structure, with its cell estimated from like compounds, by learned potentials and a fit to DFT's volumes"}, "ground_state": {"method": "r²SCAN+rVV10", "program": "dft", "energy_above_hull_meV_per_atom": 7, "magnetic_order": "none"}, "notes_on_the_results": {"notes": ["By Löwdin's projections, Sb's valence shell holds 1.48 s and 3.74 p electrons, of which the p orbital along the axis of Vzz holds 1.04 electrons, and the two across it 1.35 each on average. These counts move charge from anions to cations, so they compare only between sites with like neighbours, and to about 0.03 electron. In our tests such counts followed large changes of a gradient, but not always those of about 10%. In a few test crystals an s electron was worth about −19 mm/s of shift, and a p electron +1."]}, "run_times": {"this_property": ["r²SCAN+rVV10 single point with electric field gradients, 2 runs (12 atoms): 9 s (200 k-points) and 13 s (420 k-points) on 16 vCPUs (AMD EPYC).", "r²SCAN+rVV10 single point (12 atoms, 200 k-points): 46 s on 16 vCPUs (Intel Xeon).", "Together these used 18 vCPU-minutes."]}}